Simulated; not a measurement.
{"formula": "Sc3In3ZrSe8", "space_group": "R-3m", "property": "point defect", "of": {"defect": "N on Se's site", "site": ["Se", "18h", 0.1662, 0.8338, 0.568]}, "method": {"name": "r²SCAN+rVV10 supercell at one k-point, searched from several starting structures in PBEsol, corrected for its size, and set against HSE06's band edges", "program": "VASP 6.6.1, with our DFT code for the band edges and the permittivity, and pydefect 0.10.1 for the correction", "known_error": "Twenty-four acceptors' levels were 0.26 eV from measured ones on average, and mostly too deep; formation energies were 0.5 eV off for Schottky and Frenkel pairs, nearly all in halides, and a like calculation of neutral oxygen vacancies was 0.8 eV off; those tests had no host whose gap r²SCAN closes."}, "notes": ["N₂ is taken as no richer than at 1000 K and 1 bar, and all else is at 0 K."], "caution": "Some of these results are doubtful; see the notes after them.", "structure": {"cell": {"a": 7.719, "c": 22.773}, "sites": [["Sc", "9d", 0.5, 0, 0.5], ["In", "9e", 0.5, 0, 0], ["Zr", "3b", 0, 0, 0.5], ["Se", "6c", 0, 0, 0.2335], ["Se", "18h", 0.1662, 0.8338, 0.568]], "relaxed_in": "r²SCAN+rVV10", "starting_structure": "a calculated one from the Alexandria database"}, "values": {"host_band_gap_eV": 0.29, "stable_charges": [0, -1], "transition_levels": [{"charges": "0/-1", "above_valence_band_eV": 0.0, "below_conduction_band_eV": 0.29, "kind": "shallow acceptor"}], "formation_energy_with_fermi_level_at_valence_band_top_eV": {"0": 1.2, "-1": 1.2}, "formation_energy_with_fermi_level_in_mid_gap_eV": 1.05, "growth_for_these_energies": {"favours_the_defect": "most", "chemical_potentials_from_elements_at_0_K_eV": {"N": -2.12, "Se": -1.31}, "in_equilibrium_with": ["the phases into which the crystal would decompose, in its place", "elemental In", "solid InSe from the Materials Project", "solid ZrSe₂ from the Materials Project", "solid Zr₂N₂Se from the Materials Project"]}}, "ground_state": {"method": "r²SCAN+rVV10", "program": "our DFT code", "energy_above_hull_meV_per_atom": 26, "magnetic_order": "none"}, "notes_on_the_results": {"notes": ["Charges from +1 to −1 were calculated, in a supercell of 60 atoms whose images lie 11.7 Å apart. There, at one mean-value k-point, away from Γ, VASP relaxed nine defect structures with PBEsol, and then, with r²SCAN+rVV10, the best at each charge that the defect held. A relaxation stops, often at its first step in the second functional, once it is predicted to gain under 4 meV more in the first or 8 meV in the second, and that gain is counted. One that runs out of steps may have up to 50 meV left. The size correction (after Kumagai and Oba) uses a static permittivity of 26 to 39 by axis, from our DFT code's perturbation theory with r²SCAN. That functional gives this crystal next to no gap, so the permittivity is a rough one, from a coarse k-mesh that avoids the points of high symmetry, and with the response to a field in HSE06. Of two sites it is on the one that is lowest at a charge of −1, by 0.29 eV in PBEsol. Its other charges were started only there, and on another site its levels may differ.", "Aligned by the mean electrostatic potential, HSE06's valence-band top lies 0.07 eV below r²SCAN+rVV10's, and its conduction-band bottom 0.24 eV above r²SCAN+rVV10's, whose bands overlap by 0.02 eV with the supercell's settings. Since its bands meet or nearly do, r²SCAN+rVV10's edges needn't be the same states as HSE06's, so whatever rests on them is rough. Unless it is said below, a deep level stays put while those edges move, so its depth changes by that edge's shift.", "The level (0/−1) is shallow: no deeper state of its hole was found by a search that began in PBEsol, and a hydrogen-like model with a calculated band mass of 0.22 free-electron masses binds it by under 0.01 eV.", "At a charge of −1, it has 1 Zr at 2.00 Å and 2 Sc at 2.06 Å, where Se had 1 Zr at 2.71 Å, 2 Sc at 2.72 Å and 2 In at 3.16 Å (of which 2 In are now 3.85 to 3.91 Å away), and lies 0.9 Å off the site.", "These energies put the crystal 26 meV per atom above its competing phases of other formulas, which is within the functional's error, so it is taken as level with them, which narrows the chemical potentials' range or fixes them.", "With so narrow a gap in r²SCAN the bands are far from parabolic, so the band mass is rough, and so is a shallow level's depth. Only the nearest neighbours are listed, so longer bonds may be left out.", "The remaining notes are on the crystal's structure and ground state.", "The ground state's bands, in r²SCAN+rVV10, touch or overlap only slightly, and that functional can close a real gap."]}, "run_times": {"this_property": ["Our DFT code, r²SCAN single point, 2 runs (15 atoms): 10 s (25 k-points) and 17 s (100 k-points) on 4 vCPUs (AMD EPYC).", "Our DFT code, r²SCAN single point (15 atoms, 245 k-points): 9 s on 16 vCPUs (AMD EPYC).", "Our DFT code, r²SCAN single point with band energies, 2 runs (15 atoms, 4×4×4 k-mesh): 11 s (bands at 51 k-points) and 30 s (bands at 249 k-points) on 16 vCPUs (AMD EPYC).", "Our DFT code, r²SCAN single point with band energies, 2 runs (15 atoms, 4×4×4 k-mesh): 16 s (bands at 7 k-points) and 23 s (bands at 17 k-points) on 4 vCPUs (AMD EPYC).", "Our DFT code, HSE06 single point with band energies, 2 runs (15 atoms, 50 k-points): 2.0 min (bands at 1 k-point) and 4.1 min (bands at 3 k-points) on 16 vCPUs.", "Our DFT code, r²SCAN single point with band energies (15 atoms, 4×4×4 k-mesh, bands at 4 k-points): 20 s on 4 vCPUs (Intel Xeon).", "Our DFT code, r²SCAN DFPT permittivity and Born charges with their ground state (15 atoms, 25 k-points): 6.4 min on 16 vCPUs (Intel Xeon).", "Our DFT code, HSE06 DFPT permittivity and Born charges with their ground state (15 atoms, 25 k-points): 63 min on 32 vCPUs (Intel Xeon).", "Our DFT code, r²SCAN DFPT Γ-point phonons with their ground state (15 atoms, 25 k-points): 32 min on 16 vCPUs (Intel Xeon).", "pydefect, finite-size charge corrections, 8 runs: 2 to 3 s each on 4 vCPUs, summing to 18 s.", "Its runs, timed or not, include those on the perfect crystal, and any on an element, but not those behind its hull of competing phases."]}}